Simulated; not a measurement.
{"formula": "AsP3", "space_group": "Cm", "property": "spin–orbit splittings at the band edges", "method": {"name": "r²SCAN with spin–orbit coupling", "program": "dft", "known_error": "In our tests on 11 semiconductors with no atom heavier than tellurium, r²SCAN's split-off energies were typically 5% under the measured ones (in Carrier and Wei, arXiv:cond-mat/0403409), while its gaps are usually too narrow, and its spin splittings have had only one test against measurement (Sakano et al., arXiv:1205.3005)."}, "notes": ["The bands, and so the gap, were made self-consistent with spin–orbit coupling, with no atom moved.", "Coordinates of k are in the reciprocal axes of the conventional cell."], "caution": "Some of these results are doubtful; see the notes after them.", "structure": {"cell": {"a": 10.798, "b": 3.388, "c": 4.524, "beta": 91.86}, "sites": [["As", "2a", 0, 0, 0], ["P", "2a", 0.209, 0, 0.1915], ["P", "2a", 0.5108, 0, 0.6492], ["P", "2a", 0.708, 0, 0.5155]], "relaxed_in": "r²SCAN+rVV10", "starting_structure": "a calculated one from the Alexandria database"}, "values": {"r²SCAN_gap_without_the_coupling_eV": 0.11, "r²SCAN_gap_with_the_coupling_eV": 0.11, "valence_top_at": "near k = (0.97, 0, 0)", "conduction_bottom_at": "near zone-boundary point k = (1, 0, 0)", "valence_spin_splitting_meV": 4, "valence_spin_splitting_coefficient_α_eV_Å": 0.48, "conduction_spin_splitting_meV": 0, "conduction_spin_splitting_coefficient_α_eV_Å": 0.44}, "ground_state": {"method": "r²SCAN+rVV10", "program": "dft", "energy_above_hull_meV_per_atom": 29, "magnetic_order": "none"}, "notes_on_the_results": {"notes": ["r²SCAN's gap with the coupling, 0.11 eV, is well under HSE06's with spin–orbit coupling, 0.44, which can make the spin splittings many times too large.", "Without the coupling, neither edge is a threefold level that lies clear of the other bands, so no split-off energy is given.", "Spins at the valence edge: the band's two branches lie 4.1 meV apart. The edge lies 0.018 Å⁻¹ from the zone-boundary point k = (1, 0, 0), where time reversal makes them meet, and 1.3 meV higher than the band there. Near that point they part by 2αk, with a linear coefficient α of 0.48 eV Å roughly along [0 0 1] and next to nothing across it. The edge's offset is partly in a direction with less splitting, and parts the levels only as 0.005 Å⁻¹ would at the largest α. The spins keep mostly to one axis, along [0 1 0]. Their component along it makes up 100% of their squared length, with each direction of k weighted by its splitting squared. Rashba's pattern makes up 51% of the spins' squared length, with the same weights.", "Spins at the conduction edge: the band's two branches lie within 1 meV of each other. Near the zone-boundary point k = (1, 0, 0) they part by 2αk, with a linear coefficient α of 0.44 eV Å along [0 0 1] and next to nothing across it. The spins keep mostly to one axis, along [0 1 0]. Their component along it makes up 100% of their squared length, with each direction of k weighted by its splitting squared. Rashba's pattern makes up 52% of the spins' squared length, with the same weights.", "The remaining notes are on the crystal's structure and ground state.", "In r²SCAN+rVV10, a gap as narrow as this crystal's is often half the real one, or less."]}, "run_times": {"this_property": ["r²SCAN single point, 2 runs (4 atoms): 7 s (135 k-points) and 11 s (480 k-points) on 4 vCPUs (AMD EPYC).", "r²SCAN single point with band energies, 2 runs (4 atoms, 270 k-points): 8 s (bands at 5 k-points) and 14 s (bands at 404 k-points) on 4 vCPUs (AMD EPYC).", "r²SCAN+SOC single point with band energies (4 atoms, 200 k-points, with a search for the band edges over many further k-points): 9 s on 16 vCPUs (AMD EPYC).", "Together these used 5.1 vCPU-minutes."]}}